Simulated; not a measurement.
{"formula": "BiCuSnTe3", "space_group": "P2_1/m", "property": "relaxed structure and formation energy", "method": {"name": "r²SCAN+rVV10", "program": "dft"}, "notes": ["A learned potential took the relaxation's first steps, and DFT finished it. No distortion of lower symmetry was looked for, except any that an order of spins or orbitals brings, so the crystal may be unstable against one.", "The values with spin–orbit coupling rest on a further run, with no atom moved. All the others leave it out. In our tests on four compounds of Pb, formation energies lay 0.12 eV per atom below measured enthalpies on average without the coupling, and 0.03 below with it.", "The hull is built from a list of measured and predicted phases of these elements, in the same method. Most of those were relaxed by a learned potential and then loosely by DFT, which in a few left the potential's cell as it was.", "In our tests the cohesive energies of 22 transition metals missed by 0.4 eV per atom on average, and a compound carries its elements' errors in proportion.", "Without spin–orbit coupling, which lowers free atoms of Tl, Pb, Bi and Po, the cohesive energy is too high.", "The states at the Fermi level are averaged over about 0.1 eV.", "A label such as Te1 counts that element's sites, in the structure's order.", "Our list of phases has no other structure of this formula, so none was compared.", "r²SCAN+rVV10 puts Cu's and Ag's filled d levels too high, so such a compound's gap is typically 0.6 to 1.1 eV too narrow, and can close."], "structure": {"cell": {"a": 9.102, "b": 4.321, "c": 9.613, "beta": 103.94}, "sites": [["Bi", "2e", 0.1595, 0.25, 0.1647], ["Cu", "2e", 0.5697, 0.25, 0.5161], ["Sn", "2e", 0.6647, 0.25, 0.1851], ["Te", "2e", 0.0753, 0.25, 0.815], ["Te", "2e", 0.2757, 0.25, 0.4875], ["Te", "2e", 0.5902, 0.25, 0.8613]], "relaxed_in": "r²SCAN+rVV10", "before_relaxation": {"source": "a calculated one from the Alexandria database", "space_group": "P2_1/m", "cell": {"a": 9.271, "b": 4.35, "c": 9.769, "beta": 103.74}, "sites": [["Bi", "2e", 0.1607, 0.25, 0.1646], ["Cu", "2e", 0.5697, 0.25, 0.5118], ["Sn", "2e", 0.6634, 0.25, 0.1871], ["Te", "2e", 0.0771, 0.25, 0.8224], ["Te", "2e", 0.2775, 0.25, 0.4894], ["Te", "2e", 0.5927, 0.25, 0.865]]}}, "values": {"formation_energy_eV_per_atom": -0.159, "energy_above_hull_meV_per_atom": 70, "cohesive_energy_eV_per_atom": 3.1, "band_gap_eV": 0.0, "states_at_fermi_level_per_eV_per_atom": 0.27, "unenhanced_sommerfeld_coefficient_mJ_per_K2_per_mol_of_atoms": 0.63, "density_g_per_cm3": 7.0, "volume_Å3_per_atom": 30.58, "magnetic_order": "none", "formation_energy_with_spin_orbit_eV_per_atom": -0.129, "band_gap_with_spin_orbit_eV": 0.0, "states_at_fermi_level_with_spin_orbit_per_eV_per_atom": 0.27, "dimensions_of_bonding": 3, "is_polar": false, "nearest_neighbours_Å": {"Cu–Cu": 2.49, "Cu–Te": 2.58, "Sn–Te": 3.02, "Bi–Te": 3.03}, "neighbours": {"Bi": "6 Te at 3.03 to 3.26 Å [BiTe₆ octahedron, angles 85 to 94°]", "Cu": "2 Cu at 2.49 Å, 4 Te (2 at 2.58, 1 at 2.62 and 1 at 3.28 Å) and 1 Sn at 3.49 Å [CuTe₄, with angles of 85, 97, 114 and 123°]", "Sn": "5 Te (1 at 3.02, 2 at 3.12 and 2 at 3.20 Å) and 1 Cu at 3.49 Å [2 more Te at 3.75 Å]", "Te1": "3 Bi (2 at 3.08 and 1 at 3.26 Å) and 2 Sn at 3.20 Å", "Te2": "3 Cu (2 at 2.58 and 1 at 2.62 Å) and 1 Bi at 3.03 Å", "Te3": "3 Sn (1 at 3.02 and 2 at 3.12 Å), 2 Bi at 3.19 Å and 1 Cu at 3.28 Å"}, "lowest_mixture_of_other_formulas": [{"formula": "Bi2SnTe4", "space_group": "R-3m", "share_of_atoms": 0.583, "formation_energy_eV_per_atom": -0.279, "structure_is_from": "the Materials Project"}, {"formula": "Cu5Sn2Te7", "space_group": "C2", "share_of_atoms": 0.233, "formation_energy_eV_per_atom": -0.16, "structure_is_from": "the Materials Project"}, {"formula": "SnTe", "space_group": "Fm-3m", "share_of_atoms": 0.1, "formation_energy_eV_per_atom": -0.283, "structure_is_from": "the Materials Project"}, {"formula": "Cu", "share_of_atoms": 0.083}], "energy_above_that_mixture_meV_per_atom": 70}, "notes_on_the_results": {"notes": ["Through its 6 Te, Bi shares edges with 4 Bi, 2 Cu and 4 Sn, and corners with 1 Cu and 4 Sn. Through its 4 Te, Cu shares edges with 2 Bi and 2 Cu, and corners with 1 Bi, 2 Cu (Cu–Te–Cu 114°) and 3 Sn. Through its 5 Te, Sn shares edges with 4 Bi and 4 Sn, and corners with 4 Bi and 3 Cu.", "The formation energy is relative to rhombohedral Bi, fcc Cu, grey Sn and trigonal Te.", "No lower state came from starting with parallel spins.", "It has no gap, as the valence and conduction bands overlap, by at least 0.52 eV.", "With spin–orbit coupling it has no gap, as the valence and conduction bands overlap by at least 0.67 eV. Without it there is none, as they overlap by at least 0.52 eV. The two overlaps come from different k-points, so a change in them needn't all be the coupling's."], "on_the_method": {"known_error": "On compounds with a large volume per atom in our tests, it missed measured formation enthalpies by 0.06 eV per atom and volumes by 1.7% on average. Its competing phases and elements may have used any of our builds. Put on one zero, their energies agreed within 0.13 meV per atom in nine of ten, but about one magnetic run in fifty ended in another state."}}, "run_times": {"relaxation_and_ground_state": ["The learned potential PET-MAD, first guess at the structure, which DFT may not use (12 atoms): 27 s on 4 vCPUs (AMD EPYC).", "r²SCAN+rVV10 single point, 2 runs (12 atoms): 16 s (80 k-points, light settings) and 23 s (24 k-points, spin-polarised) on 4 vCPUs (AMD EPYC).", "r²SCAN+rVV10 single point, 3 runs (12 atoms): from 10 s (80 k-points, spin-polarised, light settings) to 17 s (240 k-points) on 16 vCPUs (AMD EPYC), summing to 39 s.", "r²SCAN+rVV10 relaxation (12 atoms, 100 k-points, 10 steps): 20 s on 16 vCPUs (AMD EPYC).", "r²SCAN+rVV10 single point with band energies, 3 runs (12 atoms, 140 k-points): from 10 s (bands at 8 k-points) to 19 s (bands at 172 k-points) on 16 vCPUs (AMD EPYC), summing to 42 s.", "r²SCAN+rVV10 single point with density of states (12 atoms, 48 k-points, 384-point k-mesh for the density of states): 18 s on 16 vCPUs (AMD EPYC).", "r²SCAN+rVV10+SOC single point with density of states (12 atoms, 48 k-points, 384-point k-mesh for the density of states): 67 s on 16 vCPUs (AMD EPYC).", "r²SCAN+rVV10+SOC single point with band energies (12 atoms, 48 k-points, bands at 14 k-points): 24 s on 16 vCPUs (AMD EPYC).", "Together these used 60 vCPU-minutes."]}}